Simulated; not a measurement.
{"formula": "Mn3Si2Te6", "space_group": "P-31c", "property": "magnetocrystalline anisotropy and orbital moments", "method": {"name": "r²SCAN with spin–orbit coupling, in the projected form, by second variation, without the spins' canting", "program": "dft", "known_error": "On insulators with first-row d³ or high-spin d⁵ ions in our tests, it missed the measured anisotropy by up to 0.35 meV per magnetic atom. On eight of those in the DFT code, second variation missed by up to 0.13 meV, which was half of that crystal's measured value, and gave the wrong sign for one with a tiny anisotropy. r²SCAN has no unique form for spins that can tilt. On 60 random magnets with small cells, in the DFT code but with older PAW data and coarser k-meshes, the spin–orbit part in its multicollinear form, which we trust less, differed from the projected form's by a median of 21%, and had the other sign for 6."}, "notes": ["None of the insulators with first-row d³ or high-spin d⁵ ions that we set against measurement had a measured anisotropy over 0.3 meV per magnetic atom. Where the calculated one was larger, PBE and r²SCAN have differed by as much as a factor of two or three.", "The anisotropy is for 0 K, and includes the dipolar energy. We haven't tested the orbital moments against measurements.", "The remaining notes are on the crystal's structure and ground state.", "Without a U, the gap in r²SCAN+rVV10 of a compound with moments on an open d shell can be several times too narrow.", "With spin–orbit coupling a gap in r²SCAN+rVV10 is usually too narrow, so it needn't be nearer the real one than the gap without.", "r²SCAN+rVV10 can choose the wrong magnetic order, or give one to a crystal that really has none."], "caution": "The crystal's structure or ground state is in some doubt; see the notes after the results.", "values": {"anisotropy_constant_MJ_per_m3": -0.84, "anisotropy_energy_meV_per_magnetic_atom": -0.53, "easy_plane_at_right_angles_to": "c", "direction_is_clear_of_the_known_error": true, "spin_magnetisation_T": 0.19, "orbital_moments_μB": {"spins along c": {"Mn1": 0.016, "Mn2": 0.019}, "spins along [1 −1 0]": {"Mn1": 0.035, "Mn2": 0.029}}}, "structure": {"cell": {"a": 7.026, "c": 14.075}, "sites": [["Mn", "2c", "1/3", "2/3", 0.25], ["Mn", "4f", "1/3", "2/3", 0.0018], ["Si", "4e", 0, 0, 0.0824], ["Te", "12i", 0.0024, 0.347, 0.6281]], "relaxed_in": "r²SCAN+rVV10", "starting_structure": "a calculated one from the Open Quantum Materials Database"}, "ground_state": {"method": "r²SCAN+rVV10", "program": "dft", "energy_above_hull_meV_per_atom": 3, "magnetic_order": "ferrimagnetic"}, "notes_on_the_results": {"notes": ["In the calculated order, spins are opposed in all of the Mn1–Mn2 pairs at 3.49 Å and in none of the Mn2–Mn2 pairs at 4.06 Å. An element's sites are numbered as they come in the structure. The real crystal's pattern can be another.", "Spin–orbit coupling is added to the collinear state by second variation. In r²SCAN the spin moments within atomic spheres are Mn1 −4.35, Mn2 4.45 μB. Without spin–orbit coupling, and on a rough k-mesh, the gap is about 0.8 eV.", "The spins lie in the plane at right angles to c. Along c they cost 0.53 meV per magnetic atom more, so K = −0.84 MJ/m³, to within about 0.02 from the k-points and their smearing.", "In meV per magnetic atom, the energy along [1 −1 0] less that along c is made of −0.45 from spin–orbit coupling in second variation and −0.08 from the dipolar fields between the atoms (without a sample's shape). Half the change in each element's spin–orbit energy is Mn −0.30, Si +0.00, Te −0.15. That splits what two elements cause together equally between them, and would add up to the first part if second order were exact.", "Orbital moments are means over a site's atoms, projected on orthogonalised (Löwdin) atomic orbitals, in second variation, and positive where parallel to the atom's spin.", "The anisotropy field 2|K|/M would be 10.9 T, but no field, magnetic hardness or energy product is given as a value where μ₀M is under 0.2 T.", "The dipolar part is summed over the spin density of the run without spin–orbit coupling. It leaves out each atom's field on itself, taking an atom to be all the points that lie nearest to it.", "In its projected form, r²SCAN sees the spin density only along the direction that is being tested, so a tilt of the spins away from that direction has no exchange field. Symmetry lets the spins cant when they lie along some of these directions. The projected form leaves out the energy of that canting, which can exceed the whole anisotropy, and reverse its sign. Second variation in the multicollinear form, which includes canting but can also give an ion a false anisotropy, above all one of spin ½, would make the whole energy along [1 −1 0] less that along c −0.53 meV per magnetic atom, in place of −0.53.", "The finest k-mesh has 256 points, with a smearing of 0.05 eV. The directions are compared by their free energies at that smearing. The PAW data and the cutoff, of 528 eV, are the defaults of the DFT code.", "The remaining notes are on the crystal's structure and ground state.", "In rougher runs, whose k-points may differ, another magnetic order has nearly the lowest one's energy, and a gap in r²SCAN+rVV10 that is about 0.4 eV wider.", "The ground state's band edges weren't searched for again with spin–orbit coupling, so its gap with that may be too wide."]}, "run_times": {"this_property": ["r²SCAN single point (22 atoms, 32 k-points, spin-polarised): 27 s on 8 vCPUs (Intel Xeon).", "NumPy and SciPy, dipolar sum over the spin density: 27 s on 8 vCPUs (Intel Xeon).", "r²SCAN single point with force-theorem magnetic anisotropy, continued from the converged state, 3 runs (22 atoms, 32 k-points, spin-polarised): from 2.2 min to 7.2 min (256-point k-mesh for the non-self-consistent bands) on 8 vCPUs (Intel Xeon), summing to 14 min.", "Together these used 2.0 vCPU-hours."]}}